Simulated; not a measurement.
{"defect": "a vacancy of O", "passivant": "Cl", "place": "5.6 Å into the amorphous SiO₂ from interface 1, amorphous InGaZnO₄ under amorphous SiO₂", "stack": "amorphous SiO₂ on amorphous InGaZnO₄", "series": ["the passivants of one O vacancy (at O238, a vacancy of O) in a stack of amorphous SiO₂ on amorphous InGaZnO₄, by the passivant", "Cl at the O vacancy of amorphous SiO₂ in a stack of amorphous SiO₂ on amorphous InGaZnO₄, by its depth at interface 1, amorphous InGaZnO₄ under amorphous SiO₂"], "model": "The clean cell has 245 atoms and is 11.0 × 11.0 Å in the plane. It repeats 14 Å of amorphous InGaZnO₄ and 12 Å of amorphous SiO₂, with no vacuum. The periodic stack has 14 Å of amorphous InGaZnO₄ and 12 Å of amorphous SiO₂, with two abrupt interfaces and no hydrogen. Both glasses were melted and quenched together, with walls to keep their cations from mixing, on the learned potential NEP89, and then annealed on the learned potential PET-MAD, while a restraint kept the layers from polarising along the normal. This one was chosen from 8 that r²SCAN relaxed, by their energies, gaps, built-in fields and odd coordinations. r²SCAN aged it by keeping whichever of 644 local disturbances lowered it, and relaxed its atoms and its period at a fixed area. The disorder of so small a cell leaves a built-in field of about 0.6 V/nm in the amorphous SiO₂, in r²SCAN. It is one model of many possible local structures.", "method": "Plane-wave PAW DFT in our DFT code, with waves that fade out about a cutoff of 510 eV and end at 561, the one k-point (¼, ¼, ¼) and 0.01 eV of Gaussian smearing. The meta-GGA r²SCAN and the screened hybrid HSE06 each relaxed all the atoms, at a fixed lattice. The learned potential PET-MAD, which knows no charge, relaxed 48 starts of the bare defect and 44 with the passivant, and proposed their forms. Rough neutral single points, and then the relaxed states' orbitals, suggested which charges could be stable with the Fermi level between about -0.8 and 4.2 eV on HSE06's scale below. No charge past ±4 was tried, nor past ±2 in a cell that differs from the clean one only by an O atom or an added H. r²SCAN relaxed the likeliest forms, and any that were built by rule, with the charge +2, +1, 0, −1 or −2 when bare and +2, +1, 0 or −1 with the passivant. In each charge that the bare defect or the passivated one held, it also relaxed any new form among the lowest two that another learned potential found from those forms and 32 or more distortions. For the bare and the passivated defect that search had two rounds, whose starts and forms are counted together, repeats included. The second had more and other distortions, and handed up to twice as many forms to r²SCAN. In the end, in the model of the images, one Gaussian and its dipole were replaced, unless that gave a lower energy, by three Gaussian charges of either sign, at the defect's centre and 4 Å above and below it, which add up to its own and are fitted to the far atoms' potential. The forms were then ranked again. HSE06 relaxed the lowest of them, and further starts. Each charge's lowest state was then solved again with a free spin and a search for lower electronic states. A charge counts only if it stays at the defect, and its periodic images are removed by this study's own solution of Komsa and Pasquarello's model for layered dielectrics. The single points are only of the charges that HSE06 holds. So small a cell can't show a shallow level. A layer's band edges are calculated apart, in the same functional on a k-mesh, and lined up by the potential at its inner atoms. They are the bulk material's, and lack a thin layer's confinement, though a monolayer's are those of the lone sheet. A crystal's have r²SCAN's shift from spin–orbit coupling, which nothing else has, and a glass's lie in the tails of its bands. No energy has vibrations or temperature.", "known_errors": "Against 10 measured activation energies of H₂'s reaction with dangling bonds and of the H's loss, with zero-point terms, HSE06 was 0.35 eV off on average (16% of their size). That missed our marks, but beat predicting no change between like cases. The others' mean misses were: HISS 0.36 eV (17%), r²SCAN 0.39 eV (18%). At the Si and Ge of a channel, its barriers counted from H₂ in the gas were on average 0.33 eV too low (21%), and its energies to free an H atom 0.48 eV too high (18%). Some of the measured barriers count from H₂ dissolved in the oxide, which could move that first error by 0.1 eV (6%) either way. Those are all in Si, SiGe, SiC or SiO₂, and no other material's, passivant's or step's energy was checked. r²SCAN's anharmonic X–H stretches were on average 2.6% from 12 measured ones, some of them on free surfaces. That failed our check, as it did no better between like cases than predicting no change. Against 10 measured levels of dangling bonds at Si and SiC under SiO₂, HSE06 was 0.58 eV off on average (28% of the gap). That failed our check, as it did no better between like cases than predicting no change. On Si its +1/0 levels were on average 0.31 eV too low (28%), and its 0/−1 levels 0.13 eV too high (12%). On SiC those of a C adatom over a second-layer C, which may not be the measured centre, were 2.01 eV too high (62%). Against 46 measured levels of main-group defects in bulk crystals, placed in the middle of such stacks' channels, HSE06 gave a value for 43, and was 0.13 eV off on average (7% of the gap). That missed our marks, but beat predicting no change between like cases. Against 24 measured levels of transition metals placed likewise, HSE06 was 0.18 eV off on average (13% of the gap). That passed our check. Against 9 measured levels in insulators, which are less surely assigned, HSE06 gave a value for 7, and was 0.54 eV off on average (8% of the insulator's calculated gap), mostly too low. That missed our marks, but beat predicting no change between like cases. Against 36 measured valence offsets at insulators, HSE06 was 0.73 eV off on average (36% of their size), mostly too low. That missed our marks, but beat predicting no change between like cases. HSE06's isotropic hyperfine couplings were a median of 22% from 9 measured ones. That missed our marks, but beat predicting no change between like cases. This stack's HSE06 barrier for holes from amorphous InGaZnO₄ into amorphous SiO₂, as a mean over its interfaces, is 0.81 eV (51%) under one laboratory's measurement. A 4×4 k-mesh moved r²SCAN's formation energies of seven defects by up to 0.03 eV (about 1%) in a stack on Si that is 12 Å wide, and a Si vacancy's by 0.18 eV (about 5%) in one of 11 Å. The search for forms had one round unless the method says two, and it can miss a lower one, above all in a glass. After one round, a harder search put some charge over 0.1 eV lower in r²SCAN in 18 of 70 random defects, by 0.55 eV on average (19% of those formation energies) and up to 1.3. After two, a third round did so in 8 of 50 others, by 0.47 eV on average (23% of those formation energies) and up to 1.0. A state with fewer than two unpaired electrons had our DFT code's light search for lower electronic states, and its standard one lowered none of 180 such states. In 139 defects, VASP's r²SCAN levels on the same structures differed by 0.02 eV on average (0.8% of the first layer's HSE06 gap). In 73 cases drawn at random, a wider search from another seed found a passivated form over 0.1 eV lower in r²SCAN for 21, by up to 3.44 eV (74% of its binding energy). In 69 cases, VASP's r²SCAN binding energy on the same structures differed by 0.03 eV on average (0.5%).", "notes": ["Bare: The defect may have further levels in its own layer's wider gap, since a charge whose orbital lies in the bands of amorphous InGaZnO₄ can't be kept on it here.", "Bare: At a level outside the gap of amorphous InGaZnO₄, one of the two charges would in time give its carrier to those bands. It stays at the defect here, since this thin cell's gap is wider or its own atoms hold it.", "With the passivant: None of the other charges that were tried gave HSE06 a deep level in that range. This cell can't show a shallow level.", "With the passivant: The defect may have further levels in its own layer's wider gap, since a charge whose orbital lies in the bands of amorphous InGaZnO₄ can't be kept on it here."], "conventions": "Edges, levels and orbitals count from each functional's own valence edge of amorphous InGaZnO₄, where that layer comes nearest to the bare defect. A built-in field makes that edge vary with depth, which moves any energy that changes the charge. A binding energy is what it takes to remove the passivant, and a reaction energy is negative where passivation gives energy off. An energy at an edge or at mid-gap has the Fermi level there in amorphous InGaZnO₄, and each defect in its lowest held charge. Atoms keep their numbers in the clean stack, added ones follow those, and z runs across the layers. Each near atom is at its periodic image nearest the defect, so a bond may cross the cell's edge. An IAO charge is an atom's charge in our DFT code's intrinsic atomic orbitals.", "band_edges_eV": {"HSE06": {"amorphous InGaZnO₄": {"valence": 0.0, "conduction": 2.62}, "amorphous SiO₂": {"valence": -0.75, "conduction": 6.72}}, "HISS": {"amorphous InGaZnO₄": {"valence": 0.0, "conduction": 3.55}, "amorphous SiO₂": {"valence": -0.9, "conduction": 7.64}}, "TASK": {"amorphous InGaZnO₄": {"valence": 0.0, "conduction": 2.47}, "amorphous SiO₂": {"valence": -0.96, "conduction": 7.53}}, "r²SCAN": {"amorphous InGaZnO₄": {"valence": 0.0, "conduction": 1.51}, "amorphous SiO₂": {"valence": -0.78, "conduction": 5.58}}}, "binding_energy_eV": {"against a free Cl atom": {"with both in charge +1": {"HSE06": 4.75, "HISS": 4.82, "r²SCAN": 4.88}}}, "effect on the gap of amorphous InGaZnO₄": {"bare, it has the charge +2 across the gap, as a fixed charge or an ionised donor; with the passivant, it has the charge +1 across the gap, as a fixed charge or an ionised donor": ["HSE06", "HISS", "r²SCAN"]}, "lowest_held_charges_as_the_Fermi_level_rises_through_that_gap": {"bare": {"HSE06": ["+2"], "HISS": ["+2"], "r²SCAN": ["+2"]}, "passivated": {"HSE06": ["+1"], "HISS": ["+1"], "r²SCAN": ["+1"]}}, "charge_transition_levels_eV": {"bare": {"+1/0": {"HSE06": 3.44, "HISS": 4.24, "TASK": 2.32, "r²SCAN": 2.65}}, "passivated": "No deep level was found."}, "agreement_of_the_functionals": {"spread_of_the_binding_energy_at_mid-gap": "0.64 eV, or 21% of HSE06's binding energy", "all_give_the_reaction_with_the_elements_one_sign": true, "all_give_one_effect_on_the_gap": true}, "bare_at_mid-gap_in_HSE06": [{"charge": "+2", "net_spin_moment_mu_B": 0, "atoms": [{"atom": "Si142", "bonds_angstrom": {"O110": 1.563, "O84": 1.575, "O139": 1.616, "O120": 1.781}, "bond_angles_degrees": [87.8, 107.4, 108.7, 112.1, 114.4, 122.1], "iao_charge": 1.85, "iao_charge_in_the_clean_stack": 1.84}, {"atom": "Si171", "bonds_angstrom": {"O190": 1.586, "O182": 1.609, "O127": 1.624, "O86": 1.634}, "bond_angles_degrees": [105.8, 106.4, 107.1, 107.2, 114.1, 116.5], "iao_charge": 1.84, "iao_charge_in_the_clean_stack": 1.85}, {"atom": "In28", "bonds_angstrom": {"O131": 1.983, "O196": 2.104, "O136": 2.146, "O207": 2.15, "O212": 2.298}, "iao_charge": 1.31, "iao_charge_in_the_clean_stack": 1.3}, {"atom": "O223", "bonds_angstrom": {"Si147": 1.618, "Zn41": 1.896}, "bond_angles_degrees": [106.0], "iao_charge": -1.07, "iao_charge_in_the_clean_stack": -1.01}, {"atom": "In30", "bonds_angstrom": {"O107": 1.973, "O123": 2.055, "O202": 2.069, "O176": 2.077}, "bond_angles_degrees": [86.5, 102.8, 109.3, 110.3, 111.8, 133.8], "iao_charge": 1.33, "iao_charge_in_the_clean_stack": 1.3}, {"atom": "O127", "bonds_angstrom": {"Si157": 1.611, "Si171": 1.624}, "bond_angles_degrees": [158.1], "iao_charge": -0.92, "iao_charge_in_the_clean_stack": -0.91}], "distances_across_the_defect_angstrom": {"Si142–Si171": 5.1}, "new_bonds_angstrom": {"In28–O212": 2.3, "O120–Si142": 1.78, "O127–Si171": 1.62}, "broken_bonds_angstrom": {"In28–O223": 2.95, "In30–O127": 3.21}, "largest_move_of_a_host_atom_angstrom": {"within 5 Å": 1.21, "beyond": 0.64}, "included_correction_for_periodic_images_eV": 0.78}], "passivated_in_HSE06": [{"charge": "+1", "net_spin_moment_mu_B": 0, "atoms": [{"atom": "Cl246", "bonds_angstrom": {"Si142": 2.005}, "iao_charge": -0.26}, {"atom": "Si142", "bonds_angstrom": {"O84": 1.608, "O110": 1.61, "O139": 1.612, "Cl246": 2.005}, "bond_angles_degrees": [104.5, 107.4, 108.2, 108.3, 112.7, 115.9], "iao_charge": 1.66, "iao_charge_in_the_clean_stack": 1.84}, {"atom": "Si171", "bonds_angstrom": {"O190": 1.584, "O182": 1.608, "O127": 1.623, "O86": 1.634}, "bond_angles_degrees": [104.1, 105.7, 107.4, 108.9, 112.5, 118.3], "iao_charge_in_the_clean_stack": 1.85}, {"atom": "In28", "bonds_angstrom": {"O131": 1.98, "O196": 2.104, "O136": 2.158, "O207": 2.163, "O212": 2.303}, "iao_charge": 1.3, "iao_charge_in_the_clean_stack": 1.3}, {"atom": "O223", "bonds_angstrom": {"Si147": 1.619, "Zn41": 1.898}, "bond_angles_degrees": [105.9], "iao_charge": -1.07, "iao_charge_in_the_clean_stack": -1.01}, {"atom": "In30", "bonds_angstrom": {"O107": 1.97, "O123": 2.054, "O202": 2.071, "O176": 2.077}, "bond_angles_degrees": [86.6, 103.7, 109.5, 109.7, 111.8, 133.1], "iao_charge": 1.33, "iao_charge_in_the_clean_stack": 1.3}, {"atom": "O127", "bonds_angstrom": {"Si157": 1.604, "Si171": 1.623}, "bond_angles_degrees": [155.2], "iao_charge": -0.92, "iao_charge_in_the_clean_stack": -0.91}], "distances_across_the_defect_angstrom": {"Si142–Si171": 4.45}, "new_bonds_angstrom": {"In28–O212": 2.3, "O127–Si171": 1.62, "Si142–Cl246": 2.01}, "broken_bonds_angstrom": {"In28–O223": 2.94, "In30–O127": 3.3}, "largest_move_of_a_host_atom_angstrom": {"within 5 Å": 1.3, "beyond": 0.62}, "localised_orbitals": [{"eV": -1.21, "spin": "both", "filling": 1.0, "share_on_the_near_atoms": 0.35, "largest_shares": {"Cl246": 0.23}}, {"eV": -1.15, "spin": "both", "filling": 1.0, "share_on_the_near_atoms": 0.39, "largest_shares": {"Cl246": 0.25, "O210": 0.04}}], "included_correction_for_periodic_images_eV": 0.11, "near_atoms_angstrom": {"Cl246": [0.41, 0.09, 0.04], "Si142": [-0.93, 0.77, 1.36], "O84": [-2.48, 0.6, 0.94], "O110": [-0.7, -0.02, 2.74], "O86": [0.5, -1.53, -2.4], "O139": [-0.73, 2.36, 1.51], "O190": [-1.31, 0.56, -2.53], "Si171": [-1.01, -0.98, -2.74], "O182": [-2.04, -1.84, -1.85], "O101": [-1.22, 2.82, -1.43], "O186": [1.9, -0.15, 3.13], "Si163": [0.46, -0.73, 3.61], "O206": [0.79, -3.61, -0.76], "Si162": [-2.11, 1.94, -2.47], "O236": [3.47, 0.89], "Si148": [0.77, -3.12, -2.29], "O235": [0.4, -2.32, 3.38], "Si173": [-3.78, 1.3, 1.59], "Si166": [3.16, 0.8, 2.83], "O107": [0.65, 2.05, -3.92], "O127": [-1.21, -1.21, -4.33], "O131": [-4.03, -1.56], "In30": [0.22, 1.41, -5.74], "Si157": [-0.8, -1.73, -5.79], "O202": [-0.05, -0.48, -6.54], "Si147": [-2.66, 2.56, -5.55], "O223": [-3.25, 1.11, -5.98], "O176": [-1.22, 2.74, -6.4], "In28": [-4.07, -1.68, -5.54], "O136": [-2.2, -2.04, -6.54], "O123": [1.89, 1.54, -6.93], "O207": [5.09, -0.56, -5.34], "O212": [-4.41, -3.95, -5.72], "Zn41": [-3.36, 1.14, -7.87], "O196": [-4.59, -1.71, -7.58]}}], "charges_tried_and_not_held_with_the_passivant": {"HSE06": {"+2": "the charge or a change of bonds went elsewhere in the stack", "0": "an electron lay in the stack's own empty states, wholly or in part"}, "r²SCAN": {"+2": "a hole lay in the stack's own filled states, wholly or in part", "0": "an electron lay in the stack's own empty states, wholly or in part", "−1": "an electron lay in the stack's own empty states, wholly or in part"}}, "run_times": ["r²SCAN relaxation in our DFT code, 31 runs (244 to 245 atoms): 102 to 1,095 s each on 16 vCPUs (AMD EPYC, Intel Xeon).", "search of the defect's forms with the learned potential PET-MAD, 4 runs (244 to 245 atoms): 191 to 340 s each on 16 vCPUs (AMD EPYC).", "r²SCAN single point with a search for lower states in our DFT code, 5 runs (244 to 245 atoms): 126 to 381 s each on 16 vCPUs (AMD EPYC, Intel Xeon).", "r²SCAN rough single points on the proposed forms in our DFT code, 4 runs (244 to 245 atoms): 108 to 160 s each on 16 vCPUs (AMD EPYC, Intel Xeon).", "relaxations with a learned potential, and not DFT, 8 runs (244 to 245 atoms): 3 to 14 s each on one shared H100.", "HSE06 relaxation in our DFT code, 3 runs (244 to 245 atoms): 16 to 31 s each on one H200.", "HSE06 single point with a search for lower states in our DFT code, 3 runs (244 to 245 atoms): 34 to 41 s each on one H200.", "HSE06 relaxation in our DFT code, 2 runs (244 atoms): 19 s each on one H100.", "HSE06 single point with a search for lower states in our DFT code, 2 runs (244 atoms): 35 to 39 s each on one H100.", "HSE06 relaxation in our DFT code, 6 runs (245 atoms): 542 to 4,120 s each on 16 vCPUs (AMD EPYC, Intel Xeon).", "HSE06 single point with a search for lower states in our DFT code (245 atoms): 1,297 s on 32 vCPUs (Intel Xeon).", "r²SCAN single point with a search for lower states in our DFT code (244 atoms): 13 s on one H100.", "HISS single point with a search for lower states in our DFT code (244 atoms): 50 s on one H100.", "HISS single point with a search for lower states in our DFT code, 3 runs (244 to 245 atoms): 49 to 61 s each on one H200.", "TASK single point with a search for lower states in our DFT code (244 atoms): 12 s on one H100.", "TASK single point with a search for lower states in our DFT code, 3 runs (244 to 245 atoms): 119 to 302 s each on 16 vCPUs (AMD EPYC, Intel Xeon).", "r²SCAN relaxation in our DFT code (245 atoms): 16 s on one H100.", "HISS single point with a search for lower states in our DFT code (245 atoms): 901 s on 32 vCPUs (AMD EPYC)."]}